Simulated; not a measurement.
{"film": "amorphous Y₂Si₂O₇", "guest": "Cu", "method": "Plane-wave PAW DFT in our DFT code, at Γ, in fixed periodic cells with one added atom of the guest. Many starts were proposed by a learned potential, and r²SCAN found every structure here, with a cutoff of 330 eV, coarse grids and a held total spin. Energies are single points at those structures, with a free spin and the program's search for lower electronic states, in r²SCAN, r²SCAN+rVV10 and PBEsol at 570 eV, and in HSE06 and DD-PBE0 at 510 eV. (The cutoffs are smooth, and the program's warnings quote their upper ends, 10% higher.) Another method may prefer another site, spin or path than r²SCAN's. DD-PBE0 is PBE0 with 1/ε∞ of exact exchange, here 0.32. A full shell with a wide gap was tested for a magnetic state only in r²SCAN. There is no spin–orbit coupling, and no thermal or zero-point term. A cell's highest filled and lowest empty Kohn–Sham levels are given where they lie at the guest, shifted for its images, which can put them outside the gap.", "cells": "The film is modelled by 5 periodic cells, with no surface, which were chosen from 8 for a low energy and a wide gap. They were quenched from the melt, with springs to keep hot anions from pairing: 5 by the learned potential NEP89, under 1 GPa, at a median of about 9 K/ps. The learned potential PET-MAD-S 1.6 then annealed each briefly and kept whichever of 210 or more local disturbances lowered it, and r²SCAN+rVV10 relaxed it to zero stress. This record uses 2 of them.", "check_against_measurements": "We found no measured energy of solution or charge level to check these against. Ten ions' bonds in silica, two silicate glasses and As₂Se₃ were a mean of 3.7% from those in X-ray absorption, and mostly too long, which missed our mark of 3%. The measured ions have compensating charges nearby, which these lack, and six are in a glass of another composition.", "known_errors": "Cells scatter by a median 0.14 eV, and in 10 trials another seed's first search moved the stablest energy by a mean of 0.15 eV (each about 6% of a typical one), and at worst by 0.65 eV. In cells four times as large, 9 energies at charge +1 moved by a mean of 0.02 eV (about 1%), 16 at +2 by 0.10 eV (2%), and 10 at higher charges by 0.25 eV (5%), and at worst by 0.53 eV. About a tenth of charged sites have a potential that is centred away from the guest, and can be further off. VASP's r²SCAN, at the same structures, differed from 21 energies of solution by a mean of 0.04 eV (1.5%). A search twice as hard found a site over 0.1 eV lower for 16 of 81 charges, and ended that much higher for 3. Real films have rarer and deeper sites, and other defects, than a few small cells do, and their density may differ.", "film_alone": {"atoms_in_a_cell": {"O": 70, "Si": 20, "Y": 20}, "density_g_per_cm3": 4.04, "r²SCAN_permittivity_at_Γ_as_a_median_of_three_cells": {"static": 10.99, "optical": 3.09}, "gap_at_Γ_eV": {"r²SCAN": 4.9, "r²SCAN+rVV10": 4.79, "PBEsol": 4.26, "HSE06": 6.02, "DD-PBE0": 7.46}}, "definitions": "An energy of solution is that of moving one atom from its own crystal (fcc Cu, relaxed in each semilocal method on a dense mesh), or from the vacuum, to the lowest site found in a cell. Any electrons go to or from the middle of that method's gap. A real contact sets another Fermi level, and each eV higher adds the charge × 1 eV, so a negative energy needn't mean that the metal dissolves. A charge is the whole cell's, and needn't be the guest's oxidation state. Its images are corrected by Kumagai and Oba's scheme. Charges from −1 to +2 were tried. A learned potential relaxed over 100 starts in a cell, in its voids and its bonds, and at each charge r²SCAN relaxed the lowest few and some others. In cell 1 r²SCAN also started from low sites found there for Ru, W and Ir. In cell 2 r²SCAN also started from low sites found there for W, Li and Ni. The guest replaces no atom, so a slow reaction with the film could end lower. A charge has values only if r²SCAN leaves no loose electron, hole or spin in the film in at least half of the cells, though the film's own bonds may take up or give a pair of electrons. A level under 0 or over the gap lies in a band. Two of the film's atoms count as bonded up to 0.33 Å over their covalent radii's sum, unless both are Si, Ge, B or P and they share two or more N, O or C neighbours. A bond is listed as broken or made only if their distance also changes by over 0.5 Å, and a metal's contacts with metals, Si or Ge aren't listed.", "stablest_charge_at_mid-gap": {"r²SCAN": "+1", "r²SCAN+rVV10": "+1", "PBEsol": "+1", "HSE06": "+1", "DD-PBE0": "+1"}, "its_mean_energy_of_solution_eV": {"from_its_crystal": {"r²SCAN": 0.78, "r²SCAN+rVV10": 0.66, "PBEsol": 0.91}, "from_the_free_atom": {"r²SCAN": -3.11, "r²SCAN+rVV10": -3.47, "PBEsol": -3.16, "HSE06": -2.63, "DD-PBE0": -2.76}}, "references'_moments_μB": {"the_free_atom": 1.0}, "mean_charge_levels_over_the_valence_edge_eV": {"r²SCAN": {"+2/+1": 1.39, "+1/−1": 3.69}, "r²SCAN+rVV10": {"+2/+1": 1.38, "+1/−1": 3.66}, "PBEsol": {"+2/+1": 0.93, "+1/−1": 3.26}, "HSE06": {"+2/+1": 2.33, "+1/−1": 4.62}, "DD-PBE0": {"+2/+1": 3.3, "+1/−1": 5.52}}, "methods_agree_on": {"the_stablest_charge": true, "the_sign_from_its_crystal": true, "the_sign_from_the_free_atom": true}, "by_charge": {"−1": {"mean_from_its_crystal_eV": {"r²SCAN": 3.27, "r²SCAN+rVV10": 3.2, "PBEsol": 3.17}, "mean_from_the_free_atom_eV": {"r²SCAN": -0.63, "r²SCAN+rVV10": -0.94, "PBEsol": -0.91, "HSE06": 0.6, "DD-PBE0": 0.82}, "r²SCAN_lowest_sites": {"cell 1": {"from_its_crystal_eV": 3.05, "charge_correction_in_that_eV": 0.11, "film's_bonds_changed": {"broken": {"Y–O": 1, "Si–O": 1}, "made": {"Y–O": 3}}, "neighbours_Å": "O 1.87, Si 2.17, O 2.57, Y 3.00, Y 3.16", "guest's_Bader_charge_e": -0.18, "cell's_moment_μB": 0, "highest_filled_level": {"over_the_film's_valence_edge_eV": 1.56, "share_on_the_guest": 0.37}, "atoms_within_3.6_Å_of_the_guest_xyz": "O -1.79 -0.45 -0.30; Si 2.02 0.15 0.78; O 0.52 -0.42 -2.48; Si -2.50 0.01 1.09; O 2.76 -0.91 -0.26; O -2.07 1.56 1.45; Y 0.04 -0.33 2.99; O 2.08 -0.80 2.14; Y -1.97 0.11 -2.42; Y -0.42 3.08 -0.57; O 0.99 2.20 -2.07; O -2.09 -0.99 2.27; O 2.82 1.58 0.63; Si 1.43 0.87 -2.86; O -2.09 2.17 -1.67"}, "cell 2": {"from_its_crystal_eV": 3.49, "charge_correction_in_that_eV": 0.14, "film's_bonds_changed": {"broken": {"Y–O": 12, "Si–O": 3}, "made": {"Y–O": 14, "Si–O": 2}}, "neighbours_Å": "O 1.98, O 2.10, Si 2.18, Y 2.82, Y 3.24", "guest's_Bader_charge_e": 0.08, "cell's_moment_μB": 0, "highest_filled_level": {"over_the_film's_valence_edge_eV": 1.74, "share_on_the_guest": 0.48}, "atoms_within_3.6_Å_of_the_guest_xyz": "O -1.72 0.63 0.76; O -0.04 0.68 -1.99; Si 1.55 -0.23 1.51; Y 2.26 1.14 -1.25; Si -2.29 1.65 -0.45; Si -1.88 -0.41 2.15; O 1.65 2.42 0.37; O 1.79 -0.97 -2.16; Si 0.42 -0.62 -2.90; O 2.97 0.00 0.61; O 1.77 -1.83 1.98; Y 2.32 -2.22 -0.45; O -1.33 2.88 -0.96; O 1.76 0.77 2.77; O -2.30 -1.87 1.66; O 0.42 -3.37 0.12; O -0.74 -0.56 3.28; O -2.82 0.87 -1.76"}}}, "+1": {"mean_from_its_crystal_eV": {"r²SCAN": 0.78, "r²SCAN+rVV10": 0.66, "PBEsol": 0.91}, "mean_from_the_free_atom_eV": {"r²SCAN": -3.11, "r²SCAN+rVV10": -3.47, "PBEsol": -3.16, "HSE06": -2.63, "DD-PBE0": -2.76}, "r²SCAN_lowest_sites": {"cell 1": {"from_its_crystal_eV": 0.4, "charge_correction_in_that_eV": 0.04, "film's_bonds_changed": {"broken": {"Y–O": 8, "Si–O": 1}, "made": {"Y–O": 6, "Si–O": 1}}, "neighbours_Å": "O 1.84, O 1.86, O 2.42", "guest's_Bader_charge_e": 0.63, "cell's_moment_μB": 0, "highest_filled_level": {"over_the_film's_valence_edge_eV": 1.71, "share_on_the_guest": 0.72}, "atoms_within_3.6_Å_of_the_guest_xyz": "O -0.99 -0.81 1.33; O 1.51 0.60 -0.90; O 0.94 -1.89 -1.17; O -0.33 2.87 -0.33; O 2.35 0.34 1.72; Y 2.72 -1.13 0.02; O -0.57 0.69 -2.83; Y 0.51 -0.02 2.95; Y -1.76 -2.74 0.31; Y -2.77 0.57 1.68; O -1.05 1.55 2.77; Y 1.74 -0.31 -2.93; Y 1.79 2.68 -1.16; O -2.91 1.85 -0.10; Si -1.89 2.97 -0.68"}, "cell 2": {"from_its_crystal_eV": 1.17, "film's_bonds_changed": {"broken": {"Y–O": 15, "Si–O": 2}, "made": {"Y–O": 18, "Si–O": 2}}, "neighbours_Å": "O 1.82, O 1.82, Y 2.94", "guest's_Bader_charge_e": 0.63, "cell's_moment_μB": 0, "highest_filled_level": {"over_the_film's_valence_edge_eV": 0.83, "share_on_the_guest": 0.77}, "atoms_within_3.6_Å_of_the_guest_xyz": "O 1.37 -0.72 -0.96; O -1.26 0.56 1.20; Si -0.90 2.15 1.20; O -1.70 -0.44 -2.10; O 2.26 0.24 1.59; Si 1.89 -2.20 -0.43; O 0.63 2.27 1.75; Y -1.08 -2.03 1.83; O -1.55 -2.48 -0.34; Si 2.11 1.81 1.18; O -0.79 2.90 -0.23; O 2.51 1.78 -0.38; Y 0.25 -1.51 -2.75; Si -2.51 -1.54 -1.25; O 1.59 -2.61 1.08; O 0.71 -1.27 3.22"}}}, "+2": {"mean_from_its_crystal_eV": {"r²SCAN+rVV10": 1.68, "PBEsol": 2.11}, "mean_from_the_free_atom_eV": {"r²SCAN": -2.06, "r²SCAN+rVV10": -2.46, "PBEsol": -1.97, "HSE06": -1.96, "DD-PBE0": -2.33}, "r²SCAN_lowest_sites": {"cell 1": {"from_its_crystal_eV": 1.06, "charge_correction_in_that_eV": 0.47, "film's_bonds_changed": {"broken": {"Y–O": 11, "Si–O": 1}, "made": {"Y–O": 7, "Si–O": 1}}, "neighbours_Å": "O 1.88, O 1.98, O 2.04, O 2.06, O 2.55", "guest's_Bader_charge_e": 1.17, "cell's_moment_μB": 1.0, "guest's_Hirshfeld_moment_μB": 0.66, "highest_filled_level": {"over_the_film's_valence_edge_eV": 0.07, "share_on_the_guest": 0.6}, "lowest_empty_level": {"over_the_film's_valence_edge_eV": 1.96, "share_on_the_guest": 0.65}, "atoms_within_3.6_Å_of_the_guest_xyz": "O 1.71 0.37 -0.68; O -0.89 -0.78 1.59; O -0.32 2.01 -0.03; O 0.55 -1.94 -0.42; O -0.50 0.52 -2.45; O 2.26 0.24 2.00; Y 2.78 -1.35 0.45; Si -1.82 2.59 -0.28; Y 1.82 2.53 -0.90; Y -1.55 -2.79 0.77; Y 1.97 -0.48 -2.68; Y 0.51 -0.15 3.33; O -2.99 1.59 0.21; Si 0.24 -2.97 -1.68; Y -2.78 0.44 2.09; O -1.02 1.42 3.14"}, "cell 2": {"charge_correction_in_that_eV": 0.55, "film's_bonds_changed": {"broken": {"Y–O": 2}, "made": {"Y–O": 1}}, "neighbours_Å": "O 1.91, O 1.95, O 1.96, O 2.04, O 2.29", "guest's_Bader_charge_e": 1.19, "cell's_moment_μB": 1.0, "guest's_Hirshfeld_moment_μB": 0.66, "lowest_empty_level": {"over_the_film's_valence_edge_eV": 1.07, "share_on_the_guest": 0.65}}}}}, "charges_with_no_value": {"0": "In r²SCAN an electron lies in the film, away from the guest, in most or all of the cells."}, "doubts": ["Some of these results are doubtful; see the notes after them."], "notes_on_the_results": {"doubts": ["At charge −1 in cell 2, the film ends 0.43 eV lower in r²SCAN once the guest is taken out again, and that gain isn't counted.", "At charge +1 in cell 2, the film ends 0.46 eV lower in r²SCAN once the guest is taken out again, and that gain isn't counted."]}, "run_times": ["the guest's starting places, by geometry alone, 2 runs: 11 to 14 s each on 4 vCPUs (AMD EPYC).", "relaxations with a learned potential, and not DFT, 16 runs (111 atoms): 3 to 24 s each on one shared H100.", "relaxations at each charge, in r²SCAN at the searches' cutoff, in our DFT code, 2 runs (111 atoms): 1,366 to 4,915 s each on 16 vCPUs (Intel Xeon).", "relaxations at each charge, in r²SCAN at the searches' cutoff, in our DFT code, 9 runs (111 atoms): 149 to 634 s each on 4 vCPUs (AMD EPYC, AMD EPYC 9755).", "relaxations of the film with the guest taken out, in r²SCAN at the searches' cutoff, in our DFT code, 6 runs (110 atoms): 126 to 403 s each on 4 vCPUs (AMD EPYC 9755).", "single points in r²SCAN, with the search for lower states, in our DFT code, 6 runs (110 atoms): 85 to 295 s each on 8 vCPUs (AMD EPYC 9755).", "single points in r²SCAN, then r²SCAN+rVV10, then PBEsol, with the search for lower states, in our DFT code, 10 runs (110 to 111 atoms): 124 to 319 s each on 8 vCPUs (AMD EPYC, AMD EPYC 9755, Intel Xeon, Intel Xeon 6975P-C).", "single points in HSE06, then DD-PBE0, with the search for lower states, in our DFT code, 2 runs (110 atoms): 15 to 20 s each on one H200.", "single points in HSE06, then DD-PBE0, with the search for lower states, in our DFT code (111 atoms): 346 s on 16 vCPUs (Intel Xeon).", "single points in HSE06, then DD-PBE0, with the search for lower states, in our DFT code, 7 runs (111 atoms): 20 to 41 s each on one H100.", "the free atom in r²SCAN, in our DFT code (1 atoms): 21 s on 8 vCPUs (AMD EPYC).", "the free atom in r²SCAN+rVV10, in our DFT code (1 atoms): 31 s on 8 vCPUs (AMD EPYC).", "the free atom in PBEsol, in our DFT code (1 atoms): 10 s on 8 vCPUs (AMD EPYC).", "the free atom in HSE06, in our DFT code (1 atoms): 35 s on 8 vCPUs (AMD EPYC).", "the free atom in DD-PBE0, in our DFT code (1 atoms): 64 s on 8 vCPUs (AMD EPYC).", "the guest's own crystal, relaxed in r²SCAN, in our DFT code (1 atoms): 8 s on 8 vCPUs (AMD EPYC).", "the guest's own crystal, relaxed in r²SCAN+rVV10, in our DFT code (1 atoms): 10 s on 8 vCPUs (AMD EPYC).", "the guest's own crystal, relaxed in PBEsol, in our DFT code (1 atoms): 7 s on 8 vCPUs (AMD EPYC)."]}